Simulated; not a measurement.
{"material": "amorphous SiO₂/largely crystalline HfO₂ with an oxide layer of 50% Sr and 50% Zr, at 10.9×10¹⁴ cations/cm²", "family": "thinner and thicker dipole layers between amorphous silica and largely crystalline hafnia", "design": {"dopant": "Zr", "codopant": "Sr", "share": 50, "cations": 12}, "added_cations_1e14_per_cm2": {"Sr": 5.44, "Zr": 5.44}, "method": "Learned potentials made this structure. NEP89 quenched the two films, and PET-MAD relaxed them, and then, with every mass set to 25 u, melted the middle of the stack at 5000 K, held it at 3200 K for 4.5 ps, cooled it to 1400 K in 9 ps and then to 100 K, and relaxed it. r²SCAN at 500 eV (PAW, Γ point, dipole correction) then relaxed it for up to 12 steps, towards 0.12 eV/Å. Atoms tagged 0 stayed where the potentials put them, and those tagged 2 moved as one body. The undoped stacks' and crystalline oxides' values were calculated beforehand in the DFT code, with the same PAW files. A threshold shift is the vacuum step of a blank, which is the same stack with a layer of HfO₂, less this stack's. The blank's layer has as many cations as this one. What HSE06 adds to the blank is taken from a blank with eight. No cell was tested for whether bonds still join the silica to the hafnia.", "check_against_measurements": "At this dose the method failed its check. With La, Al and Y, mean shifts from the blank were 0.37 V off, where predicting no shift gives 0.29, though the three came out in the measured order. From the stack with no layer, which wasn't the check's zero, they were 0.20 V off. The measured values were interpolated or scaled from other doses, and the other elements and quantities are unchecked at this one. Measured with Sr alone, in other stacks: the most negative of five caps of unknown dose (Kirsch et al., Applied Physics Letters, 2008), whose shifts were 0.25 to 0.6 V in size (Sivasubramani et al., VLSI Symposium 2007). No measured shift was compared for Zr.", "limits": "There is no silicon channel, gate metal or fixed charge, and the layer was put at the interface by hand. The potentials have no explicit long-range electrostatics. PET-MAD's energies favour large dipoles more than r²SCAN's do, so it probably exaggerates differences between layers. The slab's free faces can set its gap. The melt's height is fixed by an assumed volume for each oxide, which the added thickness mostly repeats.", "note": "This is one small glass. Its step scatters from glass to glass by 0.6 to 1.2 V, depending on the layer, so only the mean of many is a prediction. A state's shares are as the DFT code divides it among the atoms, and another division would give other shares.", "zero_of_the_shifts": "The blank only adds HfO₂ to HfO₂, which should shift nothing, yet its vacuum step lies 0.41 ± 0.05 V from that of the stack with no layer, for an unknown cause. So the zero of these shifts is unsure by about that much, and those from the blank were mostly more negative than the measured ones.", "threshold_shift_of_all_cells_V": {"mean": -0.906, "standard_error": 0.074, "cells": 127, "mean_from_the_stack_with_no_layer": -0.501}, "r2SCAN": {"vacuum_step_hafnia_less_silica_eV": 0.907, "slab_gap_eV": 2.884, "highest_filled_state_shares": {"O": 0.95, "Si": 0.0, "Hf": 0.05, "Zr": 0.0, "Sr": 0.0}, "lowest_empty_state_shares": {"O": 0.58, "Si": 0.13, "Hf": 0.0, "Zr": 0.24, "Sr": 0.05}, "threshold_shift_V": -2.004, "largest_force_left_eV_per_angstrom": 0.11, "dopants": {"Sr": {"effective_coordination_number": 5.35, "oxygen_bond_angstrom": 2.533, "share_of_its_oxygens_on_Si": 0.61, "share_of_its_oxygens_on_Hf": 0.46}, "Zr": {"effective_coordination_number": 4.81, "oxygen_bond_angstrom": 2.052, "share_of_its_oxygens_on_Si": 0.39, "share_of_its_oxygens_on_Hf": 0.57}}, "Si_O_Si_bridges": 38, "oxygens_on_one_Si": 20, "O_O_bonds": 0}, "structure_from_the_learned_potentials": {"cell_angstrom": [10.5, 10.5, 31.0], "elements": "O O Si O Si Si Si O O O O Si O O O O O O O Si O Si O Si O Si Si O O Si O Si O O O O O Si O O Si O Si Si O O Si O O O O Si Si O O O Si O Si O O O O O O O O Si O Si Si O O O O O Hf O O Hf Hf Hf O O Hf O O O O O Hf O O Hf Hf Hf Hf O O O O O Hf O Hf O O O Hf O O O O O O O Hf Hf Hf Hf Hf O Hf Hf O O O O O O Hf O O Hf O O O Hf O O Hf O O O O O O Zr Zr Sr O O Zr Sr Zr Sr O O O Zr O Sr O Sr O O O O Sr O O O O Zr", "tags": "101011100100100101101010100100100100001110111010000001001110011101100010112121111111211222211212121111211221211222221111112121111111211112211111111111111111111111111111111111", "positions_angstrom": [[3.722, 0.895, 9.772], [4.858, 1.587, 7.676], [4.88, 6.732, 9.613], [4.294, 5.002, 6.754], [7.034, 2.964, 12.087], [3.265, 6.082, 15.722], [8.481, 7.929, 13.556], [9.667, 4.363, 6.158], [8.791, 8.791, 8.302], [3.473, 4.647, 16.423], [9.619, 6.216, 7.822], [8.195, 3.984, 6.779], [4.211, 5.69, 10.607], [8.882, 0.385, 5.207], [7.023, 5.058, 6.423], [9.822, 2.776, 10.236], [2.601, 3.229, 5.942], [5.516, 2.432, 11.79], [8.217, 1.776, 12.034], [2.325, 1.642, 6.043], [7.194, 9.366, 16.665], [7.65, 1.052, 6.053], [6.889, 7.918, 13.963], [9.894, 7.629, 8.558], [9.304, 6.954, 14.561], [5.708, 5.776, 7.011], [1.197, 8.036, 6.282], [9.588, 5.21, 10.428], [0.794, 8.129, 7.88], [0.125, 5.529, 6.728], [4.838, 0.005, 12.239], [8.999, 10.402, 8.308], [2.305, 1.253, 7.646], [5.28, 8.036, 10.538], [0.942, 1.291, 5.301], [7.701, 0.554, 7.605], [5.988, 5.991, 8.599], [3.509, 1.893, 8.553], [9.112, 0.319, 9.869], [8.442, 6.978, 12.114], [1.146, 5.229, 13.616], [0.524, 9.231, 5.43], [9.446, 1.396, 11.016], [7.778, 0.426, 16.573], [7.0, 3.888, 13.376], [8.339, 3.732, 8.376], [4.415, 1.564, 12.614], [3.242, 3.494, 8.563], [4.696, 9.592, 7.119], [5.389, 7.23, 6.349], [7.774, 2.646, 6.0], [4.857, 0.524, 6.418], [4.173, 8.086, 7.027], [7.374, 3.877, 10.763], [3.883, 7.493, 8.521], [3.593, 0.827, 5.434], [8.737, 3.946, 9.914], [1.698, 0.411, 13.91], [9.794, 6.542, 11.347], [1.544, 5.079, 7.388], [6.196, 0.616, 5.52], [10.392, 4.486, 14.288], [2.216, 4.279, 12.964], [10.196, 7.573, 10.151], [0.556, 6.672, 5.662], [2.229, 9.686, 11.579], [0.582, 6.252, 12.325], [10.387, 0.167, 5.787], [2.803, 8.039, 6.166], [2.924, 4.26, 7.158], [1.763, 0.582, 12.323], [10.269, 0.291, 7.398], [4.936, 2.704, 22.535], [8.465, 0.968, 22.978], [6.027, 4.472, 23.969], [8.779, 1.791, 19.253], [1.752, 6.218, 24.946], [4.955, 6.198, 22.548], [0.591, 8.122, 21.485], [9.132, 7.606, 20.918], [6.642, 6.07, 18.573], [9.25, 5.389, 15.882], [0.319, 5.341, 17.042], [8.44, 8.166, 22.894], [9.438, 0.97, 24.724], [8.052, 4.569, 19.231], [3.185, 7.973, 21.075], [6.026, 0.971, 23.976], [8.224, 2.719, 25.07], [3.082, 7.97, 24.907], [6.915, 6.224, 23.351], [4.039, 1.94, 16.898], [4.555, 9.787, 15.319], [1.753, 9.715, 24.95], [4.004, 7.976, 23.054], [6.916, 2.721, 23.351], [1.776, 2.407, 20.961], [8.222, 6.214, 25.066], [7.45, 2.772, 21.258], [10.284, 5.788, 21.2], [9.885, 7.117, 19.062], [4.942, 6.1, 19.6], [9.439, 4.47, 24.711], [1.27, 0.793, 19.34], [7.036, 2.734, 19.02], [3.078, 0.968, 24.897], [0.001, 2.712, 24.008], [2.598, 4.408, 21.485], [6.916, 9.722, 23.354], [8.413, 4.341, 23.045], [2.534, 6.351, 23.118], [8.221, 9.716, 25.077], [10.5, 6.217, 24.01], [10.5, 9.716, 24.019], [6.025, 7.972, 23.978], [0.713, 4.465, 25.784], [3.978, 4.459, 23.031], [3.98, 0.962, 23.155], [0.837, 10.345, 17.633], [8.856, 4.364, 21.075], [0.989, 6.998, 17.922], [9.376, 9.533, 19.927], [9.438, 7.97, 24.72], [3.863, 7.586, 18.877], [3.08, 4.472, 24.896], [4.709, 9.398, 19.135], [3.296, 0.761, 21.12], [2.56, 9.696, 23.082], [7.105, 10.38, 21.19], [8.624, 3.604, 16.24], [1.732, 6.298, 21.22], [5.006, 9.732, 22.391], [0.712, 0.97, 25.793], [9.08, 0.808, 20.934], [7.686, 6.134, 21.476], [4.362, 1.859, 14.165], [7.999, 6.632, 17.021], [1.751, 2.717, 24.944], [0.711, 7.964, 25.791], [7.476, 7.738, 19.452], [1.692, 9.699, 20.835], [0.519, 0.668, 21.667], [10.406, 3.085, 20.827], [2.457, 2.49, 23.047], [9.345, 9.234, 13.358], [5.199, 2.099, 19.55], [10.458, 8.423, 16.886], [4.04, 9.672, 10.736], [3.088, 0.778, 15.579], [2.16, 4.432, 10.745], [5.404, 7.34, 17.429], [2.19, 9.706, 16.348], [5.677, 8.303, 15.643], [9.906, 2.011, 14.588], [8.654, 8.502, 17.978], [5.809, 6.036, 12.716], [5.936, 4.121, 17.858], [1.82, 8.803, 18.907], [2.864, 7.136, 16.917], [5.24, 0.223, 20.365], [2.877, 1.752, 11.985], [6.232, 2.898, 15.56], [2.334, 3.191, 19.166], [0.871, 8.566, 14.52], [4.546, 6.601, 14.841], [9.251, 0.089, 17.254], [1.928, 6.23, 14.692], [7.805, 1.031, 15.114], [0.052, 3.092, 18.096], [6.866, 1.384, 17.505], [2.23, 6.19, 19.299], [0.277, 1.067, 11.861], [1.133, 1.526, 16.476], [3.934, 3.462, 18.066]]}, "structure_after_r2SCAN": {"cell_angstrom": [10.5, 10.5, 31.0], "elements": "O O Si O Si Si Si O O O O Si O O O O O O O Si O Si O Si O Si Si O O Si O Si O O O O O Si O O Si O Si Si O O Si O O O O Si Si O O O Si O Si O O O O O O O O Si O Si Si O O O O O Hf O O Hf Hf Hf O O Hf O O O O O Hf O O Hf Hf Hf Hf O O O O O Hf O Hf O O O Hf O O O O O O O Hf Hf Hf Hf Hf O Hf Hf O O O O O O Hf O O Hf O O O Hf O O Hf O O O O O O Zr Zr Sr O O Zr Sr Zr Sr O O O Zr O Sr O Sr O O O O Sr O O O O Zr", "tags": "101011100100100101101010100100100100001110111010000001001110011101100010112121111111211222211212121111211221211222221111112121111111211112211111111111111111111111111111111111", "positions_angstrom": [[3.699, 0.929, 9.792], [4.858, 1.587, 7.676], [4.876, 6.734, 9.623], [4.294, 5.002, 6.754], [6.936, 2.93, 12.093], [3.147, 6.014, 15.815], [8.393, 7.83, 13.566], [9.667, 4.363, 6.158], [8.791, 8.791, 8.302], [3.344, 4.558, 16.469], [9.619, 6.216, 7.822], [8.195, 3.984, 6.779], [4.183, 5.682, 10.587], [8.882, 0.385, 5.207], [7.023, 5.058, 6.423], [9.754, 2.739, 10.286], [2.601, 3.229, 5.942], [5.399, 2.43, 11.82], [8.091, 1.715, 12.017], [2.325, 1.642, 6.043], [7.129, 9.297, 16.728], [7.65, 1.052, 6.053], [6.809, 7.797, 13.998], [9.894, 7.629, 8.558], [9.224, 6.86, 14.57], [5.708, 5.776, 7.011], [1.197, 8.036, 6.282], [9.521, 5.186, 10.412], [0.794, 8.129, 7.88], [0.125, 5.529, 6.728], [4.778, -0.004, 12.255], [8.999, 10.402, 8.308], [2.305, 1.253, 7.646], [5.262, 8.042, 10.531], [0.942, 1.291, 5.301], [7.701, 0.554, 7.605], [5.988, 5.991, 8.599], [3.509, 1.893, 8.553], [9.096, 0.303, 9.865], [8.38, 6.91, 12.104], [1.107, 5.184, 13.66], [0.524, 9.231, 5.43], [9.369, 1.356, 11.062], [7.713, 0.354, 16.624], [6.915, 3.852, 13.381], [8.339, 3.732, 8.376], [4.318, 1.54, 12.66], [3.242, 3.494, 8.563], [4.696, 9.592, 7.119], [5.389, 7.23, 6.349], [7.774, 2.646, 6.0], [4.857, 0.524, 6.418], [4.173, 8.086, 7.027], [7.296, 3.813, 10.748], [3.883, 7.493, 8.521], [3.593, 0.827, 5.434], [8.679, 3.911, 9.939], [1.644, 0.279, 13.929], [9.747, 6.502, 11.358], [1.544, 5.079, 7.388], [6.196, 0.616, 5.52], [10.369, 4.396, 14.303], [2.259, 4.325, 12.995], [10.174, 7.531, 10.151], [0.556, 6.672, 5.662], [2.163, 9.674, 11.518], [0.527, 6.171, 12.328], [10.387, 0.167, 5.787], [2.803, 8.039, 6.166], [2.924, 4.26, 7.158], [1.68, 0.511, 12.353], [10.269, 0.291, 7.398], [4.735, 2.618, 22.623], [8.257, 0.89, 23.076], [5.811, 4.384, 24.072], [8.617, 1.69, 19.348], [1.536, 6.131, 25.048], [4.748, 6.111, 22.645], [0.389, 8.057, 21.552], [8.924, 7.5, 21.026], [6.497, 5.961, 18.6], [9.152, 5.319, 15.92], [0.184, 5.247, 17.112], [8.232, 8.088, 22.983], [9.222, 0.882, 24.826], [7.888, 4.475, 19.326], [2.998, 7.876, 21.173], [5.81, 0.884, 24.079], [8.008, 2.632, 25.173], [2.866, 7.882, 25.01], [6.699, 6.137, 23.453], [3.936, 1.85, 16.95], [4.498, 9.7, 15.371], [1.537, 9.628, 25.052], [3.797, 7.889, 23.17], [6.7, 2.633, 23.454], [1.608, 2.347, 21.05], [8.006, 6.126, 25.169], [7.277, 2.656, 21.336], [10.076, 5.713, 21.304], [9.732, 7.031, 19.148], [4.779, 5.96, 19.602], [9.223, 4.383, 24.813], [1.108, 0.712, 19.414], [6.886, 2.637, 19.093], [2.862, 0.88, 24.999], [-0.215, 2.624, 24.11], [2.39, 4.328, 21.582], [6.7, 9.634, 23.457], [8.195, 4.244, 23.145], [2.327, 6.26, 23.223], [8.005, 9.628, 25.179], [10.284, 6.13, 24.113], [10.284, 9.628, 24.121], [5.809, 7.884, 24.08], [0.497, 4.377, 25.886], [3.768, 4.374, 23.143], [3.771, 0.88, 23.274], [0.752, 10.252, 17.713], [8.668, 4.266, 21.182], [0.838, 6.893, 18.033], [9.138, 9.438, 19.979], [9.222, 7.882, 24.822], [3.709, 7.494, 18.977], [2.864, 4.384, 24.998], [4.543, 9.309, 19.273], [3.103, 0.684, 21.22], [2.348, 9.608, 23.178], [6.908, 10.265, 21.305], [8.538, 3.526, 16.232], [1.529, 6.224, 21.334], [4.793, 9.65, 22.502], [0.496, 0.882, 25.895], [8.875, 0.712, 21.032], [7.488, 6.038, 21.584], [4.268, 1.792, 14.211], [7.865, 6.517, 17.045], [1.536, 2.629, 25.046], [0.495, 7.877, 25.893], [7.325, 7.595, 19.509], [1.523, 9.619, 20.938], [0.314, 0.575, 21.73], [10.244, 3.025, 20.886], [2.256, 2.412, 23.149], [9.25, 9.14, 13.354], [5.049, 1.993, 19.599], [10.332, 8.341, 16.982], [3.998, 9.673, 10.748], [3.01, 0.67, 15.65], [2.141, 4.414, 10.792], [5.273, 7.306, 17.505], [2.119, 9.602, 16.424], [5.624, 8.223, 15.729], [9.858, 1.94, 14.684], [8.544, 8.44, 18.104], [5.629, 5.963, 12.828], [5.814, 4.008, 17.884], [1.679, 8.713, 18.986], [2.721, 7.03, 17.026], [5.047, 0.144, 20.497], [2.778, 1.705, 12.032], [6.149, 2.801, 15.606], [2.216, 3.09, 19.244], [0.717, 8.502, 14.655], [4.433, 6.541, 14.939], [9.177, 0.049, 17.32], [1.824, 6.2, 14.758], [7.756, 0.937, 15.15], [-0.084, 2.98, 18.194], [6.786, 1.329, 17.523], [2.054, 6.112, 19.418], [0.186, 1.017, 11.919], [1.059, 1.423, 16.52], [3.805, 3.369, 18.132]]}, "run_times": ["melt and quench of 2 cells with the learned potential PET-MAD, 64 runs (174 atoms): 2,868 to 5,263 s each on 4 vCPUs (AMD EPYC, Intel Xeon).", "r²SCAN relaxation, 127 runs (174 atoms): 126 to 1,047 s each on 16 vCPUs (AMD EPYC, Intel Xeon).", "HSE06 single point, 4 runs (174 atoms): 421 to 773 s each on 16 vCPUs (AMD EPYC)."]}